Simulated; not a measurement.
{"formula": "Zr3Ni2IrAl3", "space_group": "P-62m", "property": "plasma frequency and Fermi velocity", "method": {"name": "r²SCAN", "program": "The DFT code and BoltzTraP2 26.3.1", "known_error": "In our tests on 28 metals, its plasma frequencies missed the measured ones by 13% in the median and were mostly too high, most of all in the magnets Fe and FeSn, at 1.7 and 2.6 times the measured."}, "notes": ["BoltzTraP2 interpolated the bands from 140 irreducible k-points. The sums over the Fermi surface are at 300 K, without spin–orbit coupling. The plasma frequency is Drude's, unscreened. All electrons are taken to have one mean free path λ, which isn't calculated. Correlations that make electrons heavier are left out."], "structure": {"cell": {"a": 6.817, "c": 3.686}, "sites": [["Zr", "3f", 0.4138, 0, 0], ["Ni", "2d", "1/3", "2/3", 0.5], ["Ir", "1a", 0, 0, 0], ["Al", "3g", 0.7446, 0, 0.5]], "relaxed_in": "r²SCAN", "starting_structure": "a calculated one from the Open Quantum Materials Database"}, "values": {"plasma_frequency_eV": 3.38, "rms_fermi_velocity_1e5_m_per_s": 3.35, "resistivity_times_mean_free_path_1e-16_ohm_m2": 15.0, "lowest_plasma_frequency_eV": 2.15, "highest_plasma_frequency_eV": 5.0, "resistivity_times_mean_free_path_along_best_axis_1e-16_ohm_m2": 7.1, "resistivity_times_mean_free_path_along_worst_axis_1e-16_ohm_m2": 34.1}, "ground_state": {"method": "r²SCAN", "program": "dft", "energy_above_hull_meV_per_atom": 46, "magnetic_order": "none"}, "notes_on_the_results": {"notes": ["The plasma frequency is 2.15 eV in the ab plane and 5.00 along c, with a root mean square of 3.38. On their own k-mesh, these sums have 0.64 states per eV and atom at the Fermi level.", "The resistivity times λ is 34.1 × 10⁻¹⁶ Ω m² in the ab plane and 7.10 along c, with a harmonic mean of 15.0."]}, "run_times": {"this_property": ["r²SCAN single point with band energies, 2 runs (9 atoms, 396 k-points): 17 s (bands at 56 k-points) and 24 s (bands at 140 k-points) on 4 vCPUs (AMD EPYC).", "r²SCAN single point with band energies (9 atoms, 396 k-points, bands at 320 k-points): 14 s on 16 vCPUs (AMD EPYC).", "BoltzTraP2, band interpolation and Boltzmann transport, 2 runs (9 atoms, 6 bands): 3 s (56 irreducible k-points) and 4 s (140 irreducible k-points) on 4 vCPUs (AMD EPYC).", "Together these used 6.9 vCPU-minutes."]}}